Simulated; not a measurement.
{"formula": "Zr6CrSn2", "space_group": "P-62m", "property": "relaxed structure and formation energy", "method": {"name": "r²SCAN", "program": "dft", "known_error": "On magnetic metals in our tests, it missed measured formation enthalpies by 0.08 eV per atom and volumes by 2% on average. Its competing phases and elements may have used any of our builds. Put on one zero, their energies agreed within 0.13 meV per atom in nine of ten, but about one magnetic run in fifty ended in another state."}, "notes": ["A learned potential took the relaxation's first steps, and DFT finished it. No distortion of lower symmetry was looked for, except any that an order of spins or orbitals brings, so the crystal may be unstable against one.", "The values with spin–orbit coupling rest on a further run, with no atom moved and the spins started along c. All the others leave it out.", "The hull is built from a list of measured and predicted phases of these elements, in the same method. Most of those were relaxed by a learned potential and then loosely by DFT, which in a few left the potential's cell as it was.", "In our tests the cohesive energies of 22 transition metals missed by 0.4 eV per atom on average, and a compound carries its elements' errors in proportion.", "The states at the Fermi level are averaged over about 0.1 eV.", "A label such as Zr1 counts that element's sites, in the structure's order.", "Our list of phases has no other structure of this formula, so none was compared.", "r²SCAN puts the magnetic metals Cr, Fe and Co too low in energy beside many of their compounds, so one that has been made can seem unstable, most of all where that element is among its competing phases. In our tests, the formation energies of CoSb, Co₂P, Zr₂Co, HfCo₂, FeGe, FeSi and Cr₃Si lay about 0.1 to 0.2 eV per atom above measured ones, but those of Pt's alloys with Cr or Fe (CrPt₃, FePt, FePt₃ and Fe₃Pt) lay about as far below. r²SCAN puts grey tin, the reference for Sn, about 0.1 eV per atom too far below white tin, the metal (against the real difference in Mehl et al., arXiv:2010.07168). So a metal's formation energy can be about 0.1 eV too high for each Sn atom, as our fit to measured intermetallics also finds, with a wide scatter. That changes its energy above the hull only where elemental Sn is a competing phase.", "r²SCAN can give a metal moments that are too large, or that the real one lacks, and can choose the wrong order."], "caution": "Some of these results are doubtful; see the notes after them.", "values": {"formation_energy_eV_per_atom": -0.327, "energy_above_hull_meV_per_atom": 48, "cohesive_energy_eV_per_atom": 5.23, "band_gap_eV": 0.0, "states_at_fermi_level_per_eV_per_atom": 0.7, "unenhanced_sommerfeld_coefficient_mJ_per_K2_per_mol_of_atoms": 1.65, "density_g_per_cm3": 6.96, "volume_Å3_per_atom": 22.18, "magnetic_order": "antiferromagnetic", "kind_of_order_is_decided_in_this_method": true, "net_moment_μB_per_formula_unit": 0.0, "formation_energy_with_spin_orbit_eV_per_atom": -0.329, "band_gap_with_spin_orbit_eV": 0.0, "states_at_fermi_level_with_spin_orbit_per_eV_per_atom": 0.7, "dimensions_of_bonding": 3, "is_polar": false, "nearest_neighbours_Å": {"Zr–Cr": 2.7, "Zr–Sn": 3.02}, "neighbours": {"Zr1": "4 Sn at 3.05 Å, 1 Cr at 3.12 Å and 8 Zr (4 at 3.29, 2 at 3.37 and 2 at 3.67 Å)", "Zr2": "2 Cr at 2.70 Å (85° apart), 2 Sn at 3.02 Å and 10 Zr at 3.29 to 3.67 Å", "Cr": "9 Zr (6 at 2.70 and 3 at 3.12 Å)", "Sn": "9 Zr (3 at 3.02 and 6 at 3.05 Å)"}, "shortest_distances_of_other_pairs_Å": {"Cr–Cr": 3.67, "Sn–Sn": 3.67}, "lowest_mixture_of_other_formulas": [{"formula": "Zr5Sn3", "space_group": "P6_3/mcm", "share_of_atoms": 0.593, "formation_energy_eV_per_atom": -0.633, "structure_is_from": "the Materials Project"}, {"formula": "Zr", "share_of_atoms": 0.296}, {"formula": "Cr", "share_of_atoms": 0.111}], "energy_above_that_mixture_meV_per_atom": 48}, "structure": {"cell": {"a": 7.927, "c": 3.669}, "sites": [["Zr", "3f", 0.3932, 0, 0], ["Zr", "3g", 0.7493, 0, 0.5], ["Cr", "1a", 0, 0, 0], ["Sn", "2d", "1/3", "2/3", 0.5]], "relaxed_in": "r²SCAN", "before_relaxation": {"source": "a calculated one from the Alexandria database", "space_group": "P-62m", "cell": {"a": 7.991, "c": 3.544}, "sites": [["Zr", "3f", 0.3868, 0, 0], ["Zr", "3g", 0.7554, 0, 0.5], ["Cr", "1a", 0, 0, 0], ["Sn", "2d", "1/3", "2/3", 0.5]]}}, "notes_on_the_results": {"notes": ["The formation energy is relative to ω-Zr (lower in r²SCAN than its usual form), antiferromagnetic bcc Cr and grey Sn.", "A non-collinear magnetic order, of which none was calculated, is likely to be lower.", "Against the structure on which the magnetic orders were first compared, the lowest one's relaxation strains the crystal by up to 2.5% and shifts atoms by up to 0.06 Å."]}, "run_times": {"relaxation_and_ground_state": ["The learned potential PET-OMat, first guess at the structure, which DFT may not use (9 atoms): 8 s on 4 vCPUs (AMD EPYC).", "r²SCAN single point, 7 runs (9 atoms): from 11 s (275 k-points, light settings) to 45 s (637 k-points, spin-polarised) on 4 vCPUs (AMD EPYC), summing to 2.9 min.", "r²SCAN single point, 5 runs (18 atoms, spin-polarised): from 16 s (216 k-points, light settings) to 59 s (240 k-points) on 16 vCPUs (AMD EPYC), summing to 2.8 min.", "r²SCAN relaxation, 3 runs (spin-polarised): from 17 s (9 atoms, 250 k-points, 3 steps) to 1.7 min (18 atoms, 5×5×5 k-mesh, 6 steps) on 16 vCPUs (AMD EPYC), summing to 2.5 min.", "r²SCAN single point with band energies (18 atoms, 240 k-points, bands at 102 k-points, spin-polarised): 1.7 min on 16 vCPUs (AMD EPYC).", "r²SCAN single point with density of states (18 atoms, 4×4×4 k-mesh, 8×8×8 k-mesh for the density of states, spin-polarised): 52 s on 16 vCPUs (AMD EPYC).", "r²SCAN+SOC single point with density of states (18 atoms, 4×4×4 k-mesh, 8×8×8 k-mesh for the density of states): 1.7 min on 16 vCPUs (AMD EPYC).", "Together these used 2.7 vCPU-hours."]}}